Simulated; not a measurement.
{"formula": "HgCd2Se2S", "space_group": "Cmc2_1", "property": "point defect", "of": {"defect": "F on Se's site"}, "method": {"name": "r²SCAN+rVV10 supercell at one k-point, searched from several starting structures in PBEsol, corrected for its size, and set against HSE06's band edges", "program": "VASP 6.6.1, with our DFT code for the band edges and the permittivity, and pydefect 0.10.1 for the correction", "known_error": "Twenty donors' levels were 0.15 eV from measured ones on average, but the seven deeper than 0.1 eV were 0.4 off and the worst 1.4; formation energies were 0.5 eV off for Schottky and Frenkel pairs, nearly all in halides, and a like calculation of neutral oxygen vacancies was 0.8 eV off."}, "notes": ["Charges from +1 to −1 were calculated, in a supercell of 48 atoms whose images lie 10.2 Å apart. There, at one mean-value k-point, away from Γ, VASP relaxed twelve defect structures with PBEsol, and then, with r²SCAN+rVV10, the best at each charge that the defect held. A relaxation stops, often at its first step in the second functional, once it is predicted to gain under 4 meV more in the first or 8 meV in the second, and that gain is counted. One that runs out of steps may have up to 50 meV left. The size correction (after Kumagai and Oba) uses a static permittivity of 11.9 to 12.7 by axis.", "F₂ is taken as no richer than at 1000 K and 1 bar, and all else is at 0 K.", "The remaining notes are on the crystal's structure and ground state.", "Without spin–orbit coupling, a narrow gap in r²SCAN+rVV10 of a compound of Sb, Te, Hg or Tl can be too wide as well as too narrow."], "caution": "Some of these results are doubtful; see the notes after them.", "values": {"host_band_gap_eV": 1.2, "stable_charges": [1, -1], "further_charges_may_be_stable": true, "transition_levels": [{"charges": "+1/-1", "above_valence_band_eV": 1.18, "below_conduction_band_eV": 0.02}], "formation_energy_with_fermi_level_at_valence_band_top_eV": {"+1": 0.11, "-1": 2.47}, "formation_energy_with_fermi_level_in_mid_gap_eV": 0.71, "growth_for_these_energies": {"favours_the_defect": "most", "chemical_potentials_from_elements_at_0_K_eV": {"F": -3.32, "Se": -0.51}, "in_equilibrium_with": ["the phases into which the crystal would decompose, in its place", "elemental Hg", "solid CdSe from the Materials Project", "solid HgSe from the Materials Project", "solid CdF₂ from the Materials Project"]}}, "structure": {"cell": {"a": 12.792, "b": 7.381, "c": 6.971}, "sites": [["Hg", "4a", 0, 0.1589, 0], ["Cd", "8b", 0.162, 0.328, 0.4823], ["Se", "8b", 0.166, 0.3331, 0.8616], ["S", "4a", 0, 0.1644, 0.3664]], "relaxed_in": "r²SCAN+rVV10", "starting_structure": "a calculated one from the Alexandria database"}, "ground_state": {"method": "r²SCAN+rVV10", "program": "our DFT code", "energy_above_hull_meV_per_atom": 29, "magnetic_order": "none"}, "notes_on_the_results": {"notes": ["Aligned by the mean electrostatic potential, HSE06's valence-band top lies 0.29 eV below r²SCAN+rVV10's, and its conduction-band bottom 0.26 eV above r²SCAN+rVV10's, whose gap is 0.65 eV with the supercell's settings. These values leave out spin–orbit coupling, which narrows the ground state's gap by 0.07 eV. Unless it is said below, a deep level stays put while those edges move, so its depth changes by that edge's shift.", "The level (+1/−1) takes more than one electron at once, but there the charge 0 lies 0.01 eV higher by a hydrogen-like estimate, so near that a negative U isn't shown.", "At a charge of +1, it has 3 Cd at 2.34 to 2.37 Å, where Se had 3 Cd at 2.64 Å and 1 Hg at 2.66 Å (of which 1 Hg is now 3.89 Å away), and lies 0.6 Å off the site. At a charge of −1, it has 3 Cd at 2.28 to 2.41 Å, where Se had 3 Cd at 2.64 Å and 1 Hg at 2.66 Å (of which 1 Hg is now 3.00 Å away), and lies 1.3 Å off the site, and one Hg atom has moved 1.0 Å towards the defect's site.", "These energies put the crystal 29 meV per atom above its competing phases of other formulas, which is within the functional's error, so it is taken as level with them, which narrows the chemical potentials' range or fixes them.", "The level (+1/−1) lies inside r²SCAN's own conduction band, and would leave the gap if it moved with that edge to HSE06's. The level (+1/−1) lies so near the conduction-band bottom that the charge −1 may not be stable. Only the nearest neighbours are listed, so longer bonds may be left out."]}, "run_times": {"this_property": ["Our DFT code, r²SCAN single point, 2 runs (12 atoms): 11 s (36 k-points) and 65 s (120 k-points) on 4 vCPUs.", "Our DFT code, r²SCAN single point with band energies (12 atoms, 72 k-points, bands at 84 k-points): 24 s on 16 vCPUs (AMD EPYC).", "Our DFT code, r²SCAN single point with band energies, 2 runs (12 atoms, bands at 4 k-points): 29 s (64 k-points) and 42 s (72 k-points) on 4 vCPUs.", "Our DFT code, HSE06 single point (12 atoms, 60 k-points): 2.4 min on 16 vCPUs (AMD EPYC).", "Our DFT code, r²SCAN DFPT Γ-point phonons, permittivity and Born charges with their ground state (12 atoms, 120 k-points, further k-points of its own for the field's response): 3.2 min on 16 vCPUs (AMD EPYC).", "pydefect, finite-size charge corrections, 11 runs: 2 s each on 4 vCPUs, summing to 22 s.", "Its runs, timed or not, include those on the perfect crystal, and any on an element, but not those behind its hull of competing phases."]}}